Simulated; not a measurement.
{"material": "amorphous SiO₂/largely crystalline HfO₂ with an oxide layer of 75% Ce and 25% Sr", "family": "dipole layers between amorphous silica and largely crystalline hafnia", "design": {"dopant": "Sr", "codopant": "Ce", "share": 75}, "added_cations_1e14_per_cm2": {"Ce": 5.44, "Sr": 1.81}, "method": "Learned potentials made this structure. NEP89 quenched the two films, and PET-MAD relaxed them, and then, with every mass set to 25 u, melted the middle of the stack at 5000 K, held it at 3200 K for 4.5 ps, cooled it to 1400 K in 9 ps and then to 100 K, and relaxed it. r²SCAN at 500 eV (PAW, Γ point, dipole correction) then relaxed it for up to 12 steps, towards 0.12 eV/Å. Atoms tagged 0 stayed where the potentials put them, and those tagged 2 moved as one body. The undoped stacks' and crystalline oxides' values were calculated beforehand in the DFT code, with the same PAW files. A threshold shift is the vacuum step of a blank, which is the same stack with a layer of HfO₂, less this stack's.", "check_against_measurements": "This method missed its check: for six elements, differences between mean shifts were 0.32 V off, where 0.25 was allowed and predicting no change gives 0.44. That supports a large change's direction, and not its size. The other quantities are unchecked. No measured shift was compared for Ce. Measured with Sr alone, in other stacks: the most negative of five caps of unknown dose (Kirsch et al., Applied Physics Letters, 2008), whose shifts were 0.25 to 0.6 V in size (Sivasubramani et al., VLSI Symposium 2007).", "limits": "There is no silicon channel, gate metal or fixed charge, and the layer was put at the interface by hand. The potentials have no explicit long-range electrostatics. PET-MAD's energies favour large dipoles more than r²SCAN's do, so it probably exaggerates differences between layers. The slab's free faces can set its gap. The melt's height is fixed by an assumed volume for each oxide, which the added thickness mostly repeats.", "note": "This is one small glass. Its step scatters from glass to glass by 0.6 to 1.2 V, depending on the layer, so only the mean of many is a prediction. A state's shares are as the DFT code divides it among the atoms, and another division would give other shares.", "zero_of_the_shifts": "The blank only adds HfO₂ to HfO₂, which should shift nothing, yet its vacuum step lies 0.26 ± 0.05 V from that of the stack with no layer, for an unknown cause. So the zero of these shifts is unsure by about that much, and those from the blank were mostly more negative than the measured ones.", "threshold_shift_of_all_cells_V": {"mean": -0.599, "standard_error": 0.063, "cells": 122, "mean_from_the_stack_with_no_layer": -0.347}, "r2SCAN": {"vacuum_step_hafnia_less_silica_eV": -0.213, "slab_gap_eV": 1.005, "highest_filled_state_shares": {"O": 0.95, "Si": 0.0, "Hf": 0.04, "Ce": 0.01, "Sr": 0.0}, "lowest_empty_state_shares": {"O": 0.04, "Si": 0.0, "Hf": 0.0, "Ce": 0.96, "Sr": 0.0}, "threshold_shift_V": -1.372, "largest_force_left_eV_per_angstrom": 0.098, "dopants": {"Ce": {"effective_coordination_number": 4.53, "oxygen_bond_angstrom": 2.186, "share_of_its_oxygens_on_Si": 0.3, "share_of_its_oxygens_on_Hf": 0.63}, "Sr": {"effective_coordination_number": 5.68, "oxygen_bond_angstrom": 2.561, "share_of_its_oxygens_on_Si": 0.17, "share_of_its_oxygens_on_Hf": 0.67}}, "Si_O_Si_bridges": 43, "oxygens_on_one_Si": 10, "O_O_bonds": 0}, "structure_from_the_learned_potentials": {"cell_angstrom": [10.5, 10.5, 30.0], "elements": "O O Si O O O O Si O O O Si O O O Si O Si Si O O O O O O O Si O Si Si O O O Si O O Si O Si O Si O O O O Si O O Si O Si O O O O Si O O Si O O Si Si O O Si Si O Si Si O O O Hf O Hf O Hf Hf Hf Hf Hf O O O O O Hf O O O O O O O Hf O Hf O Hf O Hf O O Hf O Hf O Hf O O O Hf O O O O Hf O O O O O Hf O Hf Hf O O O Hf O Hf O O O O Hf O Hf O O O O O Ce O Ce Ce O Ce O Sr O O Ce O O Sr O O O O Ce O O", "tags": "0111011001111001111101001101100101010000011001100000110001111011000011011112221212222212111212112221222111221211112221221212112112111111222221211111111111111111111111", "positions_angstrom": [[8.967, 6.445, 8.49], [4.225, 8.914, 13.589], [3.158, 3.559, 11.826], [5.154, 6.676, 10.097], [9.405, 0.626, 8.377], [1.981, 6.971, 14.265], [9.417, 4.76, 10.616], [9.169, 3.607, 6.622], [5.308, 5.463, 5.663], [5.629, 9.959, 18.887], [5.668, 6.963, 12.59], [8.648, 4.996, 11.986], [1.375, 8.299, 11.85], [7.286, 8.563, 8.254], [1.901, 3.538, 7.903], [1.717, 1.473, 13.516], [8.394, 10.178, 10.595], [2.035, 4.36, 9.294], [9.68, 10.206, 9.657], [2.805, 9.588, 10.077], [4.008, 9.13, 7.743], [3.602, 4.778, 9.413], [6.119, 5.39, 8.095], [0.86, 5.498, 9.164], [4.363, 0.42, 11.834], [5.329, 3.571, 14.985], [3.455, 10.267, 8.739], [6.535, 9.712, 12.373], [1.652, 9.783, 11.24], [6.698, 5.622, 6.544], [3.082, 10.198, 5.581], [0.486, 0.109, 10.464], [2.336, 0.606, 7.915], [5.1, 10.162, 13.059], [7.866, 4.524, 6.196], [2.77, 2.619, 13.069], [9.377, 0.523, 6.75], [7.292, 7.122, 6.188], [1.704, 3.716, 6.301], [3.676, 7.601, 5.448], [1.979, 0.696, 6.32], [1.898, 0.177, 12.554], [7.041, 5.169, 11.562], [3.804, 6.419, 7.627], [4.608, 0.813, 9.261], [8.82, 3.364, 16.109], [6.58, 1.467, 10.931], [8.884, 2.026, 6.297], [8.414, 7.812, 9.165], [9.402, 3.874, 8.207], [4.685, 5.792, 8.819], [0.396, 0.261, 6.172], [1.903, 3.61, 10.734], [2.392, 1.897, 18.497], [2.661, 4.949, 5.738], [9.754, 5.168, 9.112], [0.123, 4.007, 5.939], [8.401, 1.029, 12.793], [7.468, 0.345, 11.702], [8.062, 4.598, 15.381], [7.647, 7.47, 10.563], [7.172, 8.71, 6.62], [9.218, 2.241, 13.416], [4.419, 2.886, 11.033], [8.358, 9.813, 6.251], [4.127, 9.036, 6.127], [3.829, 6.07, 6.045], [2.122, 2.226, 5.744], [6.385, 6.653, 11.187], [4.978, 1.417, 10.731], [5.762, 9.239, 5.954], [9.79, 8.648, 9.232], [7.733, 7.172, 20.318], [9.136, 5.564, 20.182], [6.381, 6.572, 15.465], [3.806, 9.565, 23.018], [0.305, 5.684, 24.498], [2.053, 1.729, 24.121], [3.874, 8.764, 18.956], [7.302, 4.321, 23.028], [7.322, 8.73, 19.131], [2.055, 6.981, 24.126], [9.044, 5.732, 22.546], [7.306, 8.129, 24.552], [9.042, 0.481, 22.534], [0.304, 8.127, 24.548], [3.844, 9.797, 20.846], [0.304, 4.318, 23.023], [5.476, 2.128, 18.718], [0.34, 1.79, 20.148], [7.729, 2.749, 17.161], [5.557, 8.451, 22.737], [8.833, 10.118, 18.801], [2.053, 5.73, 22.542], [1.869, 1.049, 15.036], [8.078, 6.355, 16.572], [7.302, 2.876, 24.55], [7.304, 9.567, 23.018], [9.051, 3.205, 22.734], [9.194, 0.622, 20.469], [9.053, 8.451, 22.734], [0.303, 9.566, 23.019], [7.299, 0.434, 24.492], [0.254, 6.555, 19.394], [7.204, 3.42, 19.019], [7.256, 4.563, 20.827], [9.05, 1.731, 24.12], [5.552, 3.205, 22.736], [2.022, 0.593, 20.396], [5.556, 5.733, 22.544], [2.094, 9.842, 18.86], [7.112, 0.135, 16.367], [0.502, 2.921, 18.393], [7.439, 1.832, 20.32], [3.806, 0.431, 24.491], [2.056, 3.202, 22.731], [0.304, 2.874, 24.543], [2.041, 0.15, 16.88], [5.551, 0.482, 22.532], [3.805, 8.126, 24.548], [7.926, 8.241, 17.24], [2.054, 8.452, 22.734], [7.284, 9.86, 20.918], [5.556, 6.98, 24.13], [3.802, 1.836, 20.69], [3.782, 3.24, 19.268], [5.552, 1.727, 24.121], [0.302, 4.598, 21.017], [3.693, 4.573, 20.855], [0.296, 0.434, 24.491], [5.619, 0.772, 20.402], [7.928, 5.463, 18.332], [1.863, 5.706, 20.361], [0.225, 1.182, 17.331], [3.266, 7.076, 19.827], [5.371, 4.544, 18.78], [7.301, 5.684, 24.508], [9.053, 6.982, 24.13], [3.801, 2.874, 24.55], [3.804, 4.318, 23.025], [2.051, 0.479, 22.538], [10.218, 3.831, 16.735], [3.804, 5.684, 24.5], [5.616, 7.542, 18.675], [9.268, 3.638, 19.271], [6.175, 5.033, 14.024], [0.311, 9.91, 20.971], [5.604, 6.081, 20.241], [9.179, 10.195, 16.467], [0.274, 2.139, 13.126], [5.658, 1.668, 16.194], [5.44, 0.608, 14.291], [5.427, 8.796, 15.89], [9.123, 6.219, 12.881], [8.57, 3.621, 12.852], [3.232, 7.166, 12.686], [3.604, 5.0, 12.42], [3.301, 8.57, 17.059], [1.393, 7.012, 17.081], [9.105, 9.253, 14.42], [4.044, 0.574, 16.706], [0.652, 9.235, 16.265], [9.854, 6.738, 15.78], [10.349, 7.787, 13.951], [8.974, 2.139, 15.023], [2.039, 4.414, 18.753]]}, "structure_after_r2SCAN": {"cell_angstrom": [10.5, 10.5, 30.0], "elements": "O O Si O O O O Si O O O Si O O O Si O Si Si O O O O O O O Si O Si Si O O O Si O O Si O Si O Si O O O O Si O O Si O Si O O O O Si O O Si O O Si Si O O Si Si O Si Si O O O Hf O Hf O Hf Hf Hf Hf Hf O O O O O Hf O O O O O O O Hf O Hf O Hf O Hf O O Hf O Hf O Hf O O O Hf O O O O Hf O O O O O Hf O Hf Hf O O O Hf O Hf O O O O Hf O Hf O O O O O Ce O Ce Ce O Ce O Sr O O Ce O O Sr O O O O Ce O O", "tags": "0111011001111001111101001101100101010000011001100000110001111011000011011112221212222212111212112221222111221211112221221212112112111111222221211111111111111111111111", "positions_angstrom": [[8.967, 6.445, 8.49], [4.229, 8.984, 13.641], [3.148, 3.6, 11.837], [5.148, 6.697, 10.081], [9.405, 0.626, 8.377], [1.968, 7.047, 14.266], [9.393, 4.791, 10.619], [9.169, 3.607, 6.622], [5.308, 5.463, 5.663], [5.526, 10.085, 18.918], [5.633, 7.028, 12.575], [8.636, 5.07, 11.994], [1.372, 8.367, 11.874], [7.286, 8.563, 8.254], [1.901, 3.538, 7.903], [1.69, 1.548, 13.532], [8.363, 10.214, 10.611], [2.034, 4.359, 9.295], [9.653, 10.225, 9.676], [2.78, 9.616, 10.079], [4.008, 9.13, 7.743], [3.601, 4.78, 9.408], [6.119, 5.39, 8.095], [0.86, 5.498, 9.164], [4.346, 0.414, 11.822], [5.209, 3.729, 15.065], [3.455, 10.267, 8.739], [6.539, 9.801, 12.453], [1.638, 9.846, 11.248], [6.698, 5.622, 6.544], [3.082, 10.198, 5.581], [0.456, 0.144, 10.477], [2.336, 0.606, 7.915], [5.087, 10.25, 13.103], [7.866, 4.524, 6.196], [2.763, 2.681, 13.098], [9.377, 0.523, 6.75], [7.292, 7.122, 6.188], [1.704, 3.716, 6.301], [3.676, 7.601, 5.448], [1.979, 0.696, 6.32], [1.871, 0.262, 12.552], [7.024, 5.226, 11.584], [3.804, 6.419, 7.627], [4.608, 0.813, 9.261], [8.736, 3.464, 16.127], [6.558, 1.508, 10.946], [8.884, 2.026, 6.297], [8.414, 7.812, 9.165], [9.402, 3.874, 8.207], [4.685, 5.792, 8.819], [0.396, 0.261, 6.172], [1.894, 3.626, 10.742], [2.304, 2.032, 18.477], [2.661, 4.949, 5.738], [9.754, 5.168, 9.112], [0.123, 4.007, 5.939], [8.425, 1.123, 12.77], [7.463, 0.408, 11.726], [7.974, 4.701, 15.399], [7.63, 7.497, 10.558], [7.172, 8.71, 6.62], [9.201, 2.335, 13.439], [4.391, 2.898, 11.041], [8.358, 9.813, 6.251], [4.127, 9.036, 6.127], [3.829, 6.07, 6.045], [2.122, 2.226, 5.744], [6.362, 6.693, 11.186], [4.959, 1.43, 10.733], [5.762, 9.239, 5.954], [9.774, 8.663, 9.264], [7.652, 7.292, 20.332], [9.044, 5.69, 20.222], [6.289, 6.667, 15.46], [3.7, 9.711, 23.059], [0.198, 5.83, 24.539], [1.947, 1.875, 24.162], [3.769, 8.879, 19.022], [7.196, 4.467, 23.069], [7.22, 8.856, 19.175], [1.948, 7.127, 24.167], [8.938, 5.877, 22.587], [7.2, 8.275, 24.594], [8.936, 0.627, 22.576], [0.198, 8.273, 24.59], [3.743, 9.934, 20.884], [0.198, 4.464, 23.064], [5.378, 2.242, 18.738], [0.242, 1.907, 20.147], [7.646, 2.846, 17.176], [5.451, 8.597, 22.778], [8.735, 10.234, 18.831], [1.947, 5.876, 22.584], [1.803, 1.104, 15.047], [7.978, 6.473, 16.598], [7.195, 3.022, 24.592], [7.197, 9.713, 23.059], [8.944, 3.351, 22.775], [9.096, 0.748, 20.508], [8.947, 8.597, 22.775], [0.197, 9.712, 23.06], [7.192, 0.58, 24.533], [0.159, 6.679, 19.435], [7.116, 3.541, 19.047], [7.161, 4.688, 20.843], [8.944, 1.876, 24.161], [5.446, 3.35, 22.778], [1.912, 0.717, 20.443], [5.449, 5.879, 22.585], [2.005, 9.978, 18.899], [6.998, 0.238, 16.373], [0.413, 3.058, 18.414], [7.342, 1.955, 20.337], [3.699, 0.577, 24.532], [1.949, 3.348, 22.772], [0.198, 3.02, 24.584], [1.94, 0.264, 16.927], [5.445, 0.628, 22.574], [3.698, 8.272, 24.589], [7.802, 8.351, 17.26], [1.948, 8.597, 22.775], [7.178, 9.986, 20.947], [5.449, 7.126, 24.172], [3.694, 1.971, 20.711], [3.679, 3.364, 19.292], [5.446, 1.873, 24.162], [0.199, 4.725, 21.051], [3.586, 4.699, 20.884], [0.19, 0.58, 24.532], [5.516, 0.894, 20.437], [7.837, 5.576, 18.336], [1.766, 5.828, 20.421], [0.122, 1.311, 17.346], [3.165, 7.205, 19.91], [5.271, 4.666, 18.814], [7.195, 5.83, 24.549], [8.947, 7.128, 24.171], [3.695, 3.02, 24.591], [3.698, 4.464, 23.066], [1.945, 0.625, 22.579], [10.133, 3.945, 16.74], [3.698, 5.83, 24.541], [5.509, 7.668, 18.749], [9.174, 3.763, 19.286], [6.125, 5.103, 14.054], [0.21, 10.045, 21.002], [5.494, 6.188, 20.298], [9.092, 10.306, 16.519], [0.26, 2.25, 13.165], [5.563, 1.763, 16.257], [5.347, 0.77, 14.29], [5.322, 8.885, 15.989], [9.136, 6.306, 12.853], [8.554, 3.714, 12.884], [3.218, 7.259, 12.713], [3.587, 5.058, 12.399], [3.198, 8.613, 17.132], [1.29, 7.076, 17.17], [9.073, 9.354, 14.435], [3.951, 0.618, 16.735], [0.565, 9.33, 16.326], [9.764, 6.851, 15.817], [10.312, 7.892, 14.002], [8.901, 2.24, 15.037], [1.938, 4.551, 18.783]]}, "run_times": ["melt and quench of 2 cells with the learned potential PET-MAD, 64 runs (166 atoms): 2,033 to 5,588 s each on 4 vCPUs (AMD EPYC, Intel Xeon).", "r²SCAN relaxation, 128 runs (166 atoms): 487 to 14,001 s each on 16 vCPUs (AMD EPYC, Intel Xeon).", "HSE06 single point, 4 runs (166 atoms): 531 to 1,068 s each on 16 vCPUs (AMD EPYC, Intel Xeon)."]}